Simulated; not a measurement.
{"material": "CaSnO₃/LaGaO₃ on LSAT(001)", "family": "junctions of perovskite oxides", "design": {"substrate": "LSAT", "face": "001", "first": "CaSnO3", "second": "LaGaO3"}, "junction": "CaSnO₃/LaGaO₃ on LSAT(001)", "structure": "perovskite", "substrate": "LSAT", "face": "(001)", "method": {"program": "dft", "version": "0.2.0 for most permittivities and relaxations of superlattices", "settings": "PAW at 520 eV. Each layer is relaxed in r²SCAN as a strained bulk crystal. Its band edges are those of a dielectric-dependent hybrid, which is PBE0 with its share of exact exchange set once to the inverse of the layer's electronic permittivity in r²SCAN. r²SCAN adds the shifts from a finer k-mesh and from spin–orbit coupling. The potentials at the atoms of an r²SCAN superlattice line up the two layers, whose middles are held while the interfaces relax, and the barriers are the mean of its two interfaces'."}, "check_against_measurements": {"summary": "The barrier for holes was compared with five measured junctions (Schafranek et al., 2011; Treske et al., 2015; Baniecki et al., 2017; Kim et al., 2019; Hoffmann et al., 2026), which are too few for a verdict. Two of the five are photoemission values that their authors think 0.3 and 0.4 eV too small, and two more junctions were left out since laboratories disagree. Its mean error was 0.58 eV in a value, more than the measured values' mean size of 0.34 eV, and 0.43 eV in a change between two junctions, which beats predicting no change (0.73 eV) only through one of the five. Two barriers calculated as 1.1 eV were measured as 0.16 and 0.30 eV, and one calculated as −0.54 eV as 0.15 eV. HSE06, which hadn't been chosen beforehand, did better on the same five, with 0.37 eV in a value and 0.16 eV in a change. The barrier for electrons did worse than predicting no change, with a mean error of 1.2 eV on six junctions, whose values were derived from valence offsets and gaps, or from tunnelling fits that their authors call underestimates (Kim et al., 2017 and 2019; Cho et al., 2021). Alloys and the gaps are unchecked.", "properties": {"barrier for holes": {"bar": "missed, with too few cases, an error in a change of 0.43 eV, against a bar of 0.35 and 0.73 for predicting no change, and an error in a value of 0.58 eV, against a bar of 0.17", "least_change_taken_as_resolved": "0.75 eV"}}, "failed": {"barrier for electrons": "an error in a change of 0.83 eV, against a bar of 0.13 and 0.27 for predicting no change"}}, "warnings": "An alloy is one small ordered cell, the interfaces are undoped, and the atoms don't vibrate. Whether a layer could be grown, or would relax its strain, separate or take another structure, is untested. Each bulk layer keeps a centre of inversion, so a ferroelectric is calculated unpolarised. The superlattice's free planes can polarise. In five junctions with a titanate, barring their moves in the plane changed the r²SCAN line-up by up to 0.05 eV. Relaxed in the DFT code's r²SCAN, eleven alloys' lattice constants lay from 0.1% below to 0.8% above the interpolated ones, so an alloy's strains can be out by that much. Two B cations in equal amounts are in rock-salt order, whose gap may be far from a random alloy's. The layers share an AO plane at one interface and a BO₂ plane at the other, and the barriers are the mean of the two. Those planes leave no charge even where the cations' valences differ, so any electron gas is left out.", "definitions": "The barrier for electrons is the second layer's conduction edge less the first's, and that for holes is the first's valence edge less the second's. Of the four methods, the last is the result, and the only one that the check against measurements speaks of. The substrate only sets the lattice in the plane. Strain is positive under tension, against a lattice that in an alloy is interpolated linearly between calculated ones.", "barriers_from_the_first_layer_into_the_second_eV": {"r²SCAN": {"electrons": 1.307, "holes": -0.318}, "HSE06": {"electrons": 1.429, "holes": -0.364}, "dielectric-dependent hybrid": {"electrons": 1.273, "holes": -0.633}, "that hybrid with spin–orbit coupling": {"electrons": 1.272, "holes": -0.636}}, "calculated_alignment": "staggered (type II)", "layers": [{"material": "CaSnO₃", "is_an_ordered_model_of_an_alloy": false, "strains_along_the_cell_vectors_in_the_plane_percent": [-2.32, -2.32], "principal_strains_in_the_plane_percent": [-2.32, -2.32], "strain_along_the_growth_percent": 1.75, "mean_bonds_A": {"Sn–O": 2.046}, "mean_B_O_B_angles_degrees": {"in the plane": 145.2, "across the plane": 148.4}, "electronic_permittivity_r2scan": 3.87, "share_of_exact_exchange": 0.258, "orbitals_of_the_edges_r2scan": {"valence": {"O 2p": 0.988, "Sn 4d": 0.005, "Ca 3p": 0.006}, "conduction": {"O 2s": 0.259, "O 2p": 0.205, "Sn 5s": 0.388, "Ca 3s": 0.008, "Ca 4s": 0.14}}, "gap_eV": {"r²SCAN": 3.557, "HSE06": 4.518, "dielectric-dependent hybrid": 5.33, "that hybrid with spin–orbit coupling": 5.334}, "structure_before_relaxing_A": {"symbols": ["O", "O", "O", "O", "O", "O", "O", "O", "O", "O", "O", "O", "Sn", "Sn", "Sn", "Sn", "Ca", "Ca", "Ca", "Ca"], "cell": [[5.463, 0.0, 0.0], [0.0, 5.463, 0.0], [0.0, 0.0, 8.021392]], "positions": [[1.229175, 1.502325, -0.200552], [3.960675, 1.229175, 0.200552], [1.502325, 4.233825, -0.200552], [4.233825, 3.960675, 0.200552], [0.273126, 0.0, 2.005348], [2.458374, 2.7315, 2.005348], [1.229175, 1.502325, 4.211249], [3.960675, 1.229175, 3.810144], [1.502325, 4.233825, 4.211249], [4.233825, 3.960675, 3.810144], [-0.273126, 0.0, 6.016044], [3.004626, 2.7315, 6.016044], [0.0, 0.0, 0.0], [2.7315, 2.7315, 0.0], [0.0, 0.0, 4.010696], [2.7315, 2.7315, 4.010696], [2.7315, 0.0, 2.005348], [0.0, 2.7315, 2.005348], [2.7315, 0.0, 6.016044], [0.0, 2.7315, 6.016044]]}, "structure_after_relaxing_A": {"symbols": ["O", "O", "O", "O", "O", "O", "O", "O", "O", "O", "O", "O", "Sn", "Sn", "Sn", "Sn", "Ca", "Ca", "Ca", "Ca"], "cell": [[5.463, 0.0, 0.0], [0.0, 5.463, 0.0], [0.0, 0.0, 8.047432]], "positions": [[1.062491, 1.660259, 7.615411], [3.793991, 1.071241, 0.43202], [1.669009, 4.391759, 7.615411], [4.400509, 3.802741, 0.43202], [0.538887, 0.181208, 2.011858], [2.192613, 2.912708, 2.011858], [1.062491, 1.660259, 4.455736], [3.793991, 1.071241, 3.591695], [1.669009, 4.391759, 4.455736], [4.400509, 3.802741, 3.591695], [4.924113, -0.181208, 6.035574], [3.270387, 2.550292, 6.035574], [0.0, 0.0, -0.0], [2.7315, 2.7315, -0.0], [0.0, 0.0, 4.023716], [2.7315, 2.7315, 4.023716], [2.796056, -0.26835, 2.011858], [-0.064556, 2.46315, 2.011858], [2.666944, 0.26835, 6.035574], [0.064556, 2.99985, 6.035574]]}}, {"material": "LaGaO₃", "is_an_ordered_model_of_an_alloy": false, "strains_along_the_cell_vectors_in_the_plane_percent": [-0.83, -0.83], "principal_strains_in_the_plane_percent": [-0.83, -0.83], "strain_along_the_growth_percent": 0.8, "mean_bonds_A": {"Ga–O": 1.974}, "mean_B_O_B_angles_degrees": {"in the plane": 159.6, "across the plane": 158.9}, "electronic_permittivity_r2scan": 4.62, "share_of_exact_exchange": 0.216, "orbitals_of_the_edges_r2scan": {"valence": {"O 2p": 0.929, "La 5p": 0.014, "La 5d": 0.044, "La 4f": 0.008}, "conduction": {"O 2s": 0.256, "O 2p": 0.092, "Ga 4s": 0.518, "La 5s": 0.014, "La 6s": 0.075, "La 5d": 0.036, "La 4f": 0.009}}, "gap_eV": {"r²SCAN": 4.546, "HSE06": 5.583, "dielectric-dependent hybrid": 5.97, "that hybrid with spin–orbit coupling": 5.97}, "structure_before_relaxing_A": {"symbols": ["O", "O", "O", "O", "O", "O", "O", "O", "O", "O", "O", "O", "Ga", "Ga", "Ga", "Ga", "La", "La", "La", "La"], "cell": [[5.463, 0.0, 0.0], [0.0, 5.463, 0.0], [0.0, 0.0, 7.82929]], "positions": [[1.229175, 1.502325, -0.195755], [3.960675, 1.229175, 0.195755], [1.502325, 4.233825, -0.195755], [4.233825, 3.960675, 0.195755], [0.273118, 0.0, 1.957323], [2.458382, 2.7315, 1.957323], [1.229175, 1.502325, 4.1104], [3.960675, 1.229175, 3.71889], [1.502325, 4.233825, 4.1104], [4.233825, 3.960675, 3.71889], [-0.273118, 0.0, 5.871968], [3.004618, 2.7315, 5.871968], [0.0, 0.0, 0.0], [2.7315, 2.7315, 0.0], [0.0, 0.0, 3.914645], [2.7315, 2.7315, 3.914645], [2.7315, 0.0, 1.957323], [0.0, 2.7315, 1.957323], [2.7315, 0.0, 5.871968], [0.0, 2.7315, 5.871968]]}, "structure_after_relaxing_A": {"symbols": ["O", "O", "O", "O", "O", "O", "O", "O", "O", "O", "O", "O", "Ga", "Ga", "Ga", "Ga", "La", "La", "La", "La"], "cell": [[5.463, 0.0, 0.0], [0.0, 5.463, 0.0], [0.0, 0.0, 7.852665]], "positions": [[1.224649, 1.509756, 7.570517], [3.956149, 1.221744, 0.282148], [1.506851, 4.241256, 7.570517], [4.238351, 3.953244, 0.282148], [0.362641, 0.042053, 1.963166], [2.368859, 2.773553, 1.963166], [1.224649, 1.509756, 4.208481], [3.956149, 1.221744, 3.644185], [1.506851, 4.241256, 4.208481], [4.238351, 3.953244, 3.644185], [5.100359, -0.042053, 5.889499], [3.094141, 2.689447, 5.889499], [-0.0, -0.0, 0.0], [2.7315, 2.7315, 0.0], [0.0, -0.0, 3.926333], [2.7315, 2.7315, 3.926333], [2.763553, -0.114528, 1.963166], [-0.032053, 2.616972, 1.963166], [2.699447, 0.114528, 5.889499], [0.032053, 2.846028, 5.889499]]}}], "superlattice": {"thicknesses_A": {"CaSnO₃": 22.1, "LaGaO₃": 25.5}, "atoms_held": [1, 3, 6, 8, 11, 14, 17, 20, 23, 26, 29, 31, 34, 36, 39, 42, 45, 48, 51, 53, 56, 59, 63, 66, 70, 73, 76, 79, 82, 85, 89, 92, 95, 98, 102, 105, 108, 111, 115, 118], "structure_before_relaxing_A": {"symbols": ["O", "O", "O", "O", "O", "O", "O", "O", "O", "O", "O", "O", "O", "O", "O", "O", "O", "O", "O", "O", "O", "O", "O", "O", "O", "O", "O", "O", "O", "O", "O", "O", "O", "Sn", "Sn", "Sn", "Sn", "Sn", "Sn", "Sn", "Sn", "Sn", "Sn", "Sn", "Ca", "Ca", "Ca", "Ca", "Ca", "Ca", "Ca", "Ca", "Ca", "Ca", "Ca", "O", "O", "O", "O", "O", "O", "O", "O", "O", "O", "O", "O", "O", "O", "O", "O", "O", "O", "O", "O", "O", "O", "O", "O", "O", "O", "O", "O", "O", "O", "O", "O", "O", "O", "O", "O", "O", "O", "O", "Ga", "Ga", "Ga", "Ga", "Ga", "Ga", "Ga", "Ga", "Ga", "Ga", "Ga", "Ga", "Ga", "La", "La", "La", "La", "La", "La", "La", "La", "La", "La", "La", "La", "La"], "cell": [[5.463, 0.0, 0.0], [0.0, 5.463, 0.0], [0.0, 0.0, 47.651599]], "positions": [[1.062491, 1.660259, 47.219578], [1.062491, 1.660259, 7.615411], [1.062491, 1.660259, 15.662843], [3.793991, 1.071241, 8.479452], [3.793991, 1.071241, 16.526884], [1.669009, 4.391759, 47.219578], [1.669009, 4.391759, 7.615411], [1.669009, 4.391759, 15.662843], [4.400509, 3.802741, 8.479452], [4.400509, 3.802741, 16.526884], [0.538887, 0.181208, 2.011858], [0.538887, 0.181208, 10.05929], [0.538887, 0.181208, 18.106722], [2.192613, 2.912708, 2.011858], [2.192613, 2.912708, 10.05929], [2.192613, 2.912708, 18.106722], [1.062491, 1.660259, 4.455736], [1.062491, 1.660259, 12.503168], [1.062491, 1.660259, 20.5506], [3.793991, 1.071241, 3.591695], [3.793991, 1.071241, 11.639127], [3.793991, 1.071241, 19.686559], [1.669009, 4.391759, 4.455736], [1.669009, 4.391759, 12.503168], [1.669009, 4.391759, 20.5506], [4.400509, 3.802741, 3.591695], [4.400509, 3.802741, 11.639127], [4.400509, 3.802741, 19.686559], [4.924113, 5.281792, 6.035574], [4.924113, 5.281792, 14.083006], [3.270387, 2.550292, 6.035574], [3.270387, 2.550292, 14.083006], [3.270387, 2.550292, 22.130438], [0.0, -0.0, 0.0], [0.0, -0.0, 8.047432], [0.0, -0.0, 16.094864], [2.7315, 2.7315, 8.047432], [2.7315, 2.7315, 16.094864], [0.0, -0.0, 4.023716], [0.0, -0.0, 12.071148], [0.0, -0.0, 20.11858], [2.7315, 2.7315, 4.023716], [2.7315, 2.7315, 12.071148], [2.7315, 2.7315, 20.11858], [2.796056, 5.19465, 2.011858], [2.796056, 5.19465, 10.05929], [2.796056, 5.19465, 18.106722], [5.398444, 2.46315, 2.011858], [5.398444, 2.46315, 10.05929], [5.398444, 2.46315, 18.106722], [2.666944, 0.26835, 6.035574], [2.666944, 0.26835, 14.083006], [0.064556, 2.99985, 6.035574], [0.064556, 2.99985, 14.083006], [0.064556, 2.99985, 22.130438], [1.224649, 1.509756, 23.811456], [1.224649, 1.509756, 31.664121], [1.224649, 1.509756, 39.516786], [3.956149, 1.221744, 24.375752], [3.956149, 1.221744, 32.228417], [3.956149, 1.221744, 40.081082], [3.956149, 1.221744, 0.282148], [1.506851, 4.241256, 23.811456], [1.506851, 4.241256, 31.664121], [1.506851, 4.241256, 39.516786], [4.238351, 3.953244, 24.375752], [4.238351, 3.953244, 32.228417], [4.238351, 3.953244, 40.081082], [4.238351, 3.953244, 0.282148], [0.362641, 0.042053, 26.05677], [0.362641, 0.042053, 33.909435], [0.362641, 0.042053, 41.7621], [2.368859, 2.773553, 26.05677], [2.368859, 2.773553, 33.909435], [2.368859, 2.773553, 41.7621], [1.224649, 1.509756, 28.302085], [1.224649, 1.509756, 36.15475], [1.224649, 1.509756, 44.007415], [3.956149, 1.221744, 27.737789], [3.956149, 1.221744, 35.590454], [3.956149, 1.221744, 43.443119], [1.506851, 4.241256, 28.302085], [1.506851, 4.241256, 36.15475], [1.506851, 4.241256, 44.007415], [4.238351, 3.953244, 27.737789], [4.238351, 3.953244, 35.590454], [4.238351, 3.953244, 43.443119], [5.100359, 5.420947, 22.130438], [5.100359, 5.420947, 29.983103], [5.100359, 5.420947, 37.835768], [5.100359, 5.420947, 45.688433], [3.094141, 2.689447, 29.983103], [3.094141, 2.689447, 37.835768], [3.094141, 2.689447, 45.688433], [0.0, 0.0, 24.093604], [0.0, 0.0, 31.946269], [0.0, 0.0, 39.798934], [2.7315, 2.7315, 24.093604], [2.7315, 2.7315, 31.946269], [2.7315, 2.7315, 39.798934], [2.7315, 2.7315, -0.0], [0.0, 0.0, 28.019937], [0.0, 0.0, 35.872602], [0.0, 0.0, 43.725267], [2.7315, 2.7315, 28.019937], [2.7315, 2.7315, 35.872602], [2.7315, 2.7315, 43.725267], [2.763553, 5.348472, 26.05677], [2.763553, 5.348472, 33.909435], [2.763553, 5.348472, 41.7621], [5.430947, 2.616972, 26.05677], [5.430947, 2.616972, 33.909435], [5.430947, 2.616972, 41.7621], [2.699447, 0.114528, 22.130438], [2.699447, 0.114528, 29.983103], [2.699447, 0.114528, 37.835768], [2.699447, 0.114528, 45.688433], [0.032053, 2.846028, 29.983103], [0.032053, 2.846028, 37.835768], [0.032053, 2.846028, 45.688433]]}, "structure_after_relaxing_A": {"symbols": ["O", "O", "O", "O", "O", "O", "O", "O", "O", "O", "O", "O", "O", "O", "O", "O", "O", "O", "O", "O", "O", "O", "O", "O", "O", "O", "O", "O", "O", "O", "O", "O", "O", "Sn", "Sn", "Sn", "Sn", "Sn", "Sn", "Sn", "Sn", "Sn", "Sn", "Sn", "Ca", "Ca", "Ca", "Ca", "Ca", "Ca", "Ca", "Ca", "Ca", "Ca", "Ca", "O", "O", "O", "O", "O", "O", "O", "O", "O", "O", "O", "O", "O", "O", "O", "O", "O", "O", "O", "O", "O", "O", "O", "O", "O", "O", "O", "O", "O", "O", "O", "O", "O", "O", "O", "O", "O", "O", "O", "Ga", "Ga", "Ga", "Ga", "Ga", "Ga", "Ga", "Ga", "Ga", "Ga", "Ga", "Ga", "Ga", "La", "La", "La", "La", "La", "La", "La", "La", "La", "La", "La", "La", "La"], "cell": [[5.463, 0.0, 0.0], [0.0, 5.463, 0.0], [0.0, 0.0, 47.651599]], "positions": [[1.177574, 1.5826, 47.31277], [1.062491, 1.660259, 7.615411], [1.063138, 1.66151, 15.653454], [3.793991, 1.071241, 8.479452], [3.798161, 1.077324, 16.533951], [1.606641, 4.265225, 47.314355], [1.669009, 4.391759, 7.615411], [1.670503, 4.395417, 15.669444], [4.400509, 3.802741, 8.479452], [4.398114, 3.808199, 16.520715], [0.533446, 0.177177, 2.062705], [0.538887, 0.181208, 10.05929], [0.539296, 0.201937, 18.096539], [2.202185, 2.899444, 2.018466], [2.192613, 2.912708, 10.05929], [2.187752, 2.895625, 18.095255], [1.059162, 1.650434, 4.4786], [1.062491, 1.660259, 12.503168], [1.049499, 1.679782, 20.58687], [3.784527, 1.060199, 3.584523], [3.793991, 1.071241, 11.639127], [3.782138, 1.057898, 19.723492], [1.650686, 4.378357, 4.476053], [1.669009, 4.391759, 12.503168], [1.709006, 4.432397, 20.443177], [4.394912, 3.803655, 3.583154], [4.400509, 3.802741, 11.639127], [4.382269, 3.820789, 19.647832], [4.907121, 5.276479, 6.04984], [4.924113, 5.281792, 14.083006], [3.271397, 2.546965, 6.034037], [3.270387, 2.550292, 14.083006], [3.195109, 2.667503, 22.121422], [0.006113, -0.025706, 0.114321], [0.0, 0.0, 8.047432], [-0.001031, 0.004746, 16.088253], [2.7315, 2.7315, 8.047432], [2.73148, 2.730653, 16.088], [-0.014838, -0.000124, 4.056449], [0.0, 0.0, 12.071148], [0.009527, -0.003539, 20.094602], [2.72255, 2.726869, 4.015483], [2.7315, 2.7315, 12.071148], [2.724059, 2.724938, 20.100785], [2.795509, 5.183013, 1.981107], [2.796056, 5.19465, 10.05929], [2.797526, 5.185786, 18.10691], [5.395476, 2.489828, 1.993742], [5.398444, 2.46315, 10.05929], [5.394434, 2.47404, 18.093666], [2.654913, 0.271592, 6.032409], [2.666944, 0.26835, 14.083006], [0.06343, 2.998288, 6.040004], [0.064556, 2.99985, 14.083006], [0.033964, 2.916174, 22.341585], [1.214009, 1.522425, 23.822977], [1.224649, 1.509756, 31.664121], [1.228557, 1.51157, 39.517505], [3.946705, 1.210881, 24.38797], [3.956149, 1.221744, 32.228417], [3.962165, 1.229461, 40.076856], [3.798839, 1.102517, 0.351875], [1.523062, 4.251521, 23.866687], [1.506851, 4.241256, 31.664121], [1.506688, 4.24156, 39.516634], [4.235333, 3.961759, 24.405881], [4.238351, 3.953244, 32.228417], [4.23768, 3.960847, 40.076442], [4.332294, 3.784662, 0.351725], [0.360443, 0.051676, 26.072489], [0.362641, 0.042053, 33.909435], [0.367582, 0.043783, 41.746989], [2.377726, 2.760958, 26.073257], [2.368859, 2.773553, 33.909435], [2.376286, 2.779196, 41.759267], [1.234693, 1.503374, 28.315755], [1.224649, 1.509756, 36.15475], [1.234978, 1.504523, 43.984589], [3.965161, 1.224454, 27.761265], [3.956149, 1.221744, 35.590454], [3.978107, 1.239544, 43.428753], [1.50997, 4.238605, 28.307041], [1.506851, 4.241256, 36.15475], [1.498955, 4.24198, 43.991892], [4.242656, 3.953254, 27.751272], [4.238351, 3.953244, 35.590454], [4.234471, 3.975587, 43.429409], [5.071954, 5.299308, 22.121435], [5.103297, 5.417927, 29.990508], [5.100359, 5.420947, 37.835768], [5.09642, 5.42112, 45.686629], [3.095945, 2.691905, 29.99098], [3.094141, 2.689447, 37.835768], [3.114536, 2.670236, 45.689039], [0.003321, 0.003188, 24.108784], [0.0, 0.0, 31.946269], [0.001477, 0.00371, 39.790294], [2.735577, 2.741671, 24.103324], [2.7315, 2.7315, 31.946269], [2.734602, 2.735257, 39.79577], [2.71239, 2.705668, 0.135882], [0.003395, 0.000682, 28.030555], [0.0, 0.0, 35.872602], [0.007344, 0.005962, 43.692559], [2.737113, 2.728587, 28.03004], [2.7315, 2.7315, 35.872602], [2.74099, 2.743796, 43.73026], [2.763867, 5.345354, 26.092816], [2.763553, 5.348472, 33.909435], [2.767538, 5.357999, 41.751297], [5.439494, 2.617655, 26.058549], [5.430947, 2.616972, 33.909435], [5.439973, 2.627695, 41.748004], [2.701227, 0.161077, 22.282501], [2.702993, 0.113321, 29.989345], [2.699447, 0.114528, 37.835768], [2.697343, 0.156214, 45.659429], [0.032686, 2.844612, 29.982127], [0.032053, 2.846028, 37.835768], [0.024435, 2.856132, 45.648583]]}}, "run_times": ["r²SCAN relaxation of a strained layer in the DFT code, 4 runs (20 atoms): 28 to 112 s each on 16 vCPUs (AMD EPYC).", "r²SCAN bands and permittivity of a strained layer in the DFT code, 2 runs (20 atoms): 43 to 145 s each on 16 vCPUs (AMD EPYC).", "r²SCAN, HSE06, dielectric-dependent hybrid and spin–orbit levels of a strained layer in the DFT code, 2 runs (20 atoms): 107 to 133 s each on 16 vCPUs (AMD EPYC).", "r²SCAN relaxation of the superlattice (120 atoms): 388 s on 16 vCPUs (Intel Xeon)."]}